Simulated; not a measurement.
{"formula": "Y2Ni4RhGa3", "space_group": "P-4m2", "property": "relaxed structure and formation energy", "method": {"name": "r²SCAN", "program": "dft", "known_error": "On alloys and other crystals with few anions or none in our tests, it missed measured formation enthalpies by 0.05 eV per atom and volumes by 1.5% on average. Its competing phases and elements may have used any of our builds. Put on one zero, their energies agreed within 0.13 meV per atom in nine of ten, but about one magnetic run in fifty ended in another state."}, "notes": ["A learned potential took the relaxation's first steps, and DFT finished it. No distortion of lower symmetry was looked for, except any that an order of spins or orbitals brings, so the crystal may be unstable against one.", "The hull is built from a list of measured and predicted phases of these elements, in the same method. Most of those were relaxed by a learned potential and then loosely by DFT, which in a few left the potential's cell as it was.", "In our tests the cohesive energies of 22 transition metals missed by 0.4 eV per atom on average, and a compound carries its elements' errors in proportion.", "The states at the Fermi level are averaged over about 0.1 eV.", "A label such as Ni1 counts that element's sites, in the structure's order.", "The formation energy is relative to hcp Y (ferromagnetic in r²SCAN, unlike the real metal; the moments lower that metal by about 40 meV per Y atom), ferromagnetic fcc Ni, fcc Rh and α-Ga.", "Our list of phases has no other structure of this formula, so none was compared."], "values": {"formation_energy_eV_per_atom": -0.556, "energy_above_hull_meV_per_atom": 87, "cohesive_energy_eV_per_atom": 4.64, "band_gap_eV": 0.0, "states_at_fermi_level_per_eV_per_atom": 0.63, "unenhanced_sommerfeld_coefficient_mJ_per_K2_per_mol_of_atoms": 1.5, "density_g_per_cm3": 7.65, "volume_Å3_per_atom": 15.74, "magnetic_order": "none", "dimensions_of_bonding": 3, "is_polar": false, "nearest_neighbours_Å": {"Ni–Ga": 2.37, "Ni–Rh": 2.48, "Y–Ni": 2.89}, "neighbours": {"Y": "8 Ni (4 at 2.89 and 4 at 3.36 Å), 6 Ga (4 at 3.03 and 2 at 3.23 Å) and 2 Rh at 3.23 Å", "Ni1 and Ni2": "4 Ga at 2.37 Å, 4 Ni at 2.71 Å and 4 Y at 3.36 Å", "Ni3": "3 Ga (1 at 2.37 and 2 at 2.48 Å), 2 Rh at 2.48 Å and 4 Y at 2.89 Å", "Rh": "4 Ni at 2.48 Å, 4 Ga at 2.71 Å and 4 Y at 3.23 Å [distorted cuboctahedron]", "Ga1": "4 Ni at 2.48 Å, 4 Rh at 2.71 Å and 4 Y at 3.23 Å [distorted cuboctahedron]", "Ga2": "5 Ni at 2.37 Å and 4 Y at 3.03 Å"}, "shortest_distances_of_other_pairs_Å": {"Y–Y": 3.83, "Rh–Rh": 3.83, "Ga–Ga": 3.83}, "lowest_mixture_of_other_formulas": [{"formula": "YNi3Ga2", "space_group": "P-62m", "share_of_atoms": 0.533, "formation_energy_eV_per_atom": -0.566, "structure_is_by_analogy": true}, {"formula": "YNi4Ga", "space_group": "Cmmm", "share_of_atoms": 0.2, "formation_energy_eV_per_atom": -0.466, "structure_is_by_analogy": true}, {"formula": "YRhGa", "space_group": "Pnma", "share_of_atoms": 0.167, "formation_energy_eV_per_atom": -0.943, "structure_is_from": "the Materials Project"}, {"formula": "Y2Rh4Ga3", "space_group": "Cmce", "share_of_atoms": 0.1, "formation_energy_eV_per_atom": -0.909, "structure_is_from": "OQMD"}], "energy_above_that_mixture_meV_per_atom": 87}, "structure": {"cell": {"a": 3.834, "c": 10.708}, "sites": [["Y", "2g", 0, 0.5, 0.2576], ["Ni", "1a", 0, 0, 0], ["Ni", "1b", 0.5, 0.5, 0], ["Ni", "2g", 0, 0.5, 0.6477], ["Rh", "1c", 0.5, 0.5, 0.5], ["Ga", "1d", 0, 0, 0.5], ["Ga", "2g", 0, 0.5, 0.8693]], "relaxed_in": "r²SCAN", "before_relaxation": {"source": "a calculated one from the Alexandria database", "space_group": "P-4m2", "cell": {"a": 3.869, "c": 10.822}, "sites": [["Y", "2g", 0, 0.5, 0.2577], ["Ni", "1a", 0, 0, 0], ["Ni", "1b", 0.5, 0.5, 0], ["Ni", "2g", 0, 0.5, 0.6488], ["Rh", "1c", 0.5, 0.5, 0.5], ["Ga", "1d", 0, 0, 0.5], ["Ga", "2g", 0, 0.5, 0.8692]]}}, "notes_on_the_results": {"notes": ["The YNi₃Ga₂ in the mixture lies 14 meV per atom below a measured form, which is in space group P6/mmm (COD 1523637).", "No lower state came from starting with parallel or opposed spins."]}, "run_times": {"relaxation_and_ground_state": ["The learned potential PET-OMat, first guess at the structure, which DFT may not use (10 atoms): 8 s on 4 vCPUs (Intel Xeon).", "r²SCAN single point, 10 runs: from 13 s (10 atoms, 200 k-points, light settings) to 2.5 min (20 atoms, 98 k-points, spin-polarised, light settings) on 4 vCPUs (Intel Xeon), summing to 9.1 min.", "r²SCAN single point (20 atoms, 128 k-points, spin-polarised, light settings): 35 s on 16 vCPUs (Intel Xeon).", "r²SCAN relaxation, 2 runs (10 atoms, 5 steps): 14 s (256 k-points) and 26 s (588 k-points) on 16 vCPUs (Intel Xeon).", "r²SCAN single point with band energies (10 atoms, 300 k-points, bands at 149 k-points): 17 s on 16 vCPUs (Intel Xeon).", "Together these used 62 vCPU-minutes."]}}